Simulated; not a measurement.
{"formula": "Cs2RbCd2F7", "space_group": "I4/mmm", "property": "effective masses", "method": {"name": "r²SCAN without spin–orbit coupling or phonons, as the bare bands' conductivity masses, averaged over each edge's carriers at 300 K", "program": "The DFT code and BoltzTraP2 26.3.1", "known_error": "In our tests against HSE06 with spin–orbit coupling, r²SCAN's mean masses were 8% off for the electrons of 12 semiconductors and 13% off for the holes of nine, which were mostly too light."}, "notes": ["A carrier's mass is the harmonic mean over directions.", "The distance to the next band is the least at one k-point, among the states within 0.1 eV of the edge.", "Values are capped at 50 mₑ. A heavier mass is only rough, and the interpolation's noise can make it far too light.", "Coordinates of k are in the reciprocal axes of the conventional cell.", "The remaining notes are on the crystal's structure and ground state.", "The gap of a halide in r²SCAN is typically 25 to 35% too narrow, by our tests."], "structure": {"cell": {"a": 4.453, "c": 23.478}, "sites": [["Cs", "4e", 0, 0, 0.1845], ["Rb", "2a", 0, 0, 0], ["Cd", "4e", 0, 0, 0.406], ["F", "2b", 0, 0, 0.5], ["F", "4e", 0, 0, 0.3117], ["F", "8g", 0, 0.5, 0.0913]], "relaxed_in": "r²SCAN", "starting_structure": "a calculated one from the Alexandria database"}, "values": {"electron_mass_mₑ": 0.5, "electron_masses_by_direction_mₑ": {"in the ab plane": 0.48, "along c": 0.57}, "electron_density_of_states_mass_mₑ": 0.5, "effective_density_of_conduction_states_at_300_K_per_cm3": 8.7e+18, "conduction_bottom_at": "Γ", "distance_to_the_next_conduction_band_eV": 1.15, "hole_mass_mₑ": 2.1, "hole_masses_by_direction_mₑ": {"in the ab plane": 1.4, "along c": "over 50"}, "hole_density_of_states_mass_mₑ": 9.4, "effective_density_of_valence_states_at_300_K_per_cm3": 7.3e+20, "valence_top_at": "zone-boundary point k = (0.5, 0.5, 0)", "distance_to_the_next_valence_band_eV": 0.0}, "ground_state": {"method": "r²SCAN", "program": "dft", "energy_above_hull_meV_per_atom": 1, "magnetic_order": "none"}, "notes_on_the_results": {"notes": ["Holes, whose edge lies at the zone-boundary point k = (0.5, 0.5, 0): 1.43 mₑ in the ab plane and over 5700 along c, with a harmonic mean of 2.15. Their density-of-states mass, with all bands and valleys, is 9.44 mₑ. Two bands meet at the edge, to within 5 meV."]}, "run_times": {"this_property": ["r²SCAN single point with band energies, 3 runs (12 atoms, 49 k-points): from 8 s (bands at 1 k-point) to 18 s (bands at 51 k-points) on 4 vCPUs (Intel Xeon), summing to 40 s.", "r²SCAN single point with band energies, 4 runs (12 atoms, 49 k-points): from 14 s (bands at 320 k-points) to 30 s (bands at 251 k-points) on 16 vCPUs, summing to 88 s.", "BoltzTraP2, band interpolation and Boltzmann transport (12 atoms, 4 bands, 473 irreducible k-points): 17 s on 4 vCPUs (AMD EPYC).", "Together these used 27 vCPU-minutes."]}}